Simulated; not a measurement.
{"formula": "GeNb(PO4)3", "space_group": "R3c", "property": "band gap", "method": {"name": "HSE06, without phonons or spin–orbit coupling, but for the values that name the coupling", "program": "dft"}, "notes": ["Coordinates of k are in the reciprocal axes of the conventional cell."], "structure": {"cell": {"a": 8.474, "c": 21.699}, "sites": [["Ge", "6a", 0, 0, -0.0007], ["Nb", "6a", 0, 0, 0.2169], ["P", "18b", 0.0231, 0.2924, 0.104], ["O", "18b", 0.0166, 0.2045, 0.7625], ["O", "18b", 0.0523, 0.2049, 0.0472], ["O", "18b", 0.1606, 0.4732, 0.828], ["O", "18b", 0.193, 0.4747, 0.1131]], "relaxed_in": "r²SCAN", "starting_structure": "a calculated one from the Materials Project"}, "values": {"band_gap_eV": 4.77, "gap_type": "direct", "valence_top_at": "Γ", "conduction_bottom_at": "Γ", "least_direct_gap_eV": 4.77, "band_gap_with_spin_orbit_eV": 4.75}, "ground_state": {"method": "r²SCAN", "program": "dft", "energy_above_hull_meV_per_atom": 1, "band_gap_eV": 3.65, "magnetic_order": "none"}, "notes_on_the_results": {"notes": ["The conduction bands are as low at the zone-boundary point k = (0, 0.5, 1), to within 0.01 eV.", "The gap with spin–orbit coupling is HSE06's, less the 0.02 eV that the coupling takes from the gap in r²SCAN on this structure."], "on_the_method": {"known_error": "In our tests on 35 oxides of early transition metals to which it gave over 4 eV, HSE06's gap was always wider than the measured one, mostly an edge of absorption, by 1.0 eV on average."}}, "run_times": {"this_property": ["HSE06 single point with band energies (34 atoms, 16 k-points, bands at 2 k-points): 48 s on 16 vCPUs (AMD EPYC).", "r²SCAN+SOC single point with band energies (34 atoms, 3×3×3 k-mesh, with a search for the band edges over many further k-points): 69 s on 16 vCPUs (AMD EPYC).", "Together these used 31 vCPU-minutes.", "Of these, the runs added for a study of the band edges with spin–orbit coupling (methods run: r²SCAN+SOC) used 18 vCPU-minutes.", "A calculation may also rest on runs that weren't added for it."]}}